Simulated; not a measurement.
{"formula": "YTiF7", "space_group": "P2_1/c", "property": "spin–orbit splittings at the band edges", "method": {"name": "r²SCAN with spin–orbit coupling", "program": "dft", "known_error": "In our tests on 11 semiconductors with no atom heavier than tellurium, r²SCAN's split-off energies were typically 5% under the measured ones (in Carrier and Wei, arXiv:cond-mat/0403409), while its gaps are usually too narrow, and its spin splittings have had only one test against measurement (Sakano et al., arXiv:1205.3005)."}, "notes": ["The bands, and so the gap, were made self-consistent with spin–orbit coupling, with no atom moved.", "The crystal has an inversion, which with time reversal keeps every level twofold, so no band's spins are split.", "Coordinates of k are in the reciprocal axes of the conventional cell.", "The remaining notes are on the crystal's structure and ground state.", "The gap of a halide in r²SCAN is typically 25 to 35% too narrow, by our tests."], "values": {"r²SCAN_gap_without_the_coupling_eV": 4.95, "r²SCAN_gap_with_the_coupling_eV": 4.94, "valence_top_at": "Γ", "conduction_bottom_at": "near k = (0.17, 0, 0.17)", "valence_spin_splitting_meV": 0, "valence_spin_splitting_coefficient_α_eV_Å": 0, "conduction_spin_splitting_meV": 0, "conduction_spin_splitting_coefficient_α_eV_Å": 0}, "structure": {"cell": {"a": 8.75, "b": 5.441, "c": 11.759, "beta": 117.89}, "sites": [["Y", "4e", 0.1874, 0.2405, 0.2648], ["Ti", "4e", 0.2744, 0.7436, 0.0437], ["F", "4e", 0.0335, 0.5961, 0.7282], ["F", "4e", 0.0346, 0.7386, 0.9486], ["F", "4e", 0.2576, 0.5466, 0.1696], ["F", "4e", 0.2702, 0.0179, 0.1374], ["F", "4e", 0.2807, 0.0441, 0.4568], ["F", "4e", 0.2902, 0.5553, 0.4218], ["F", "4e", 0.4847, 0.2291, 0.3622]], "relaxed_in": "r²SCAN", "starting_structure": "a guess, made by putting other elements into another crystal's structure, and relaxing or resizing it with learned potentials"}, "ground_state": {"method": "r²SCAN", "program": "dft", "energy_above_hull_meV_per_atom": 0, "magnetic_order": "none"}, "notes_on_the_results": {"notes": ["Without the coupling, neither edge is a threefold level that lies clear of the other bands, so no split-off energy is given."]}, "run_times": {"this_property": ["r²SCAN+SOC single point with band energies (36 atoms, 24 k-points, with a search for the band edges over many further k-points): 29 s on 16 vCPUs (AMD EPYC)."]}}